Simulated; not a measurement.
{"formula": "SrCa2V2O8", "space_group": "R-3m", "property": "band gap under pressure", "method": {"name": "r²SCAN, from cells of slightly less and more volume with the shape and atoms relaxed, at 0 K", "program": "dft", "known_error": "In our tests of r²SCAN on nine mostly stiff crystals without moments, the gap's dE/d ln V was on average 1.0 eV from the measured one and its dE/dP 7 meV per GPa, though a soft crystal's error per GPa can be many times that."}, "notes": ["The remaining notes are on the crystal's structure and ground state.", "In our tests on thirteen oxides of pentavalent V, the gap in r²SCAN was from 13% narrower than the measured one to 30% wider, and more often wider."], "caution": "Some of these results are doubtful; see the notes after them.", "structure": {"cell": {"a": 5.526, "c": 19.248}, "sites": [["Sr", "3a", 0, 0, 0], ["Ca", "6c", 0, 0, 0.1989], ["V", "6c", 0, 0, 0.4066], ["O", "6c", 0, 0, 0.3181], ["O", "18h", 0.1658, 0.8342, 0.1039]], "relaxed_in": "r²SCAN", "starting_structure": "a calculated one from the Open Quantum Materials Database"}, "values": {"gap_slope_with_pressure_meV_per_GPa": 5.4, "gap_slope_with_log_volume_eV": -0.51, "least_direct_gap_slope_with_log_volume_eV": -1.02, "hydrostatic_bulk_modulus_GPa": 93.4}, "ground_state": {"method": "r²SCAN", "program": "dft", "energy_above_hull_meV_per_atom": 1, "band_gap_eV": 3.9, "magnetic_order": "none"}, "notes_on_the_results": {"notes": ["With 2% less and more volume (steps of 0.02 in ln V), and the shape and atoms relaxed, the pressure changes by +1.95 and −1.79 GPa, which is a bulk modulus of 93.4 GPa. Each 1% of volume changes a by 0.46% and c by 0.09%.", "The r²SCAN gap changes by +10 meV when squeezed and by −11 meV when stretched, so dE/d ln V is −0.51 eV and dE/dP is 5.4 meV per GPa.", "The least direct gap changes by +20 meV when squeezed and by −21 meV when stretched, so its dE/d ln V is −1.02 eV and its dE/dP is 10.9 meV per GPa.", "In this method a strain lowers the structure's energy, so it is mechanically unstable, and these results are for it with its symmetry kept.", "A slope of under 1 eV in the volume is within the method's error, so even its sign is unsure."]}, "run_times": {"this_property": ["r²SCAN relaxation in a fixed cell, 5 runs (13 atoms, 245 k-points): from 5 s (2 steps) to 12 s (6 steps) on 16 vCPUs (AMD EPYC), summing to 41 s.", "r²SCAN single point with band energies, 3 runs (13 atoms, bands at 22 k-points): from 9 s (108 k-points) to 9 s (4×4×4 k-mesh) on 4 vCPUs (AMD EPYC), summing to 27 s.", "Together these used 13 vCPU-minutes."]}}